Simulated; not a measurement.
{"formula": "Am4OBr6", "space_group": "P6_3mc", "property": "Bader charges", "method": {"name": "r²SCAN+rVV10, with Bader's analysis of the density", "program": "our DFT code", "known_error": "In our tests on over 100 crystals, our DFT code's and VASP's mean charges of an element differed by 0.01 e in the median, and by about 0.3 e at most, in perchlorates, where our DFT code's match a calculation with all the electrons."}, "notes": ["A Bader charge is not an oxidation state: in a salt it's usually smaller, and in an alloy it also counts how the atoms share the space.", "Our own script averages the atoms' charges, and gives any maximum of the density on a bond between two like atoms of a non-metal or metalloid to those atoms.", "The values leave out spin–orbit coupling.", "The remaining notes are on the crystal's structure and ground state.", "Nearly all the compounds of Am from which the hull is built are copies of like elements' compounds, so a missing competing phase is likelier than usual.", "A partly filled 5f shell has several states in r²SCAN, and a calculation can end in one that is up to 0.1 eV per atom above the lowest, with another gap and another ranking of the magnetic orders. In our tests against measurement, r²SCAN bound trivalent americium too weakly, by about 0.8 eV for each Am atom, and tetravalent by 0.4. So it can make americium divalent where it really isn't.", "The ground state's moments on americium are the spins alone, without the orbital moments that spin–orbit coupling brings. In trivalent americium, the usual kind, the orbital moment cancels the spin, so americium may really have no moment.", "r²SCAN puts the filled 5f levels of americium too high and the empty ones too low, so the real gap may be much wider than r²SCAN's, as it was by 1.5 to 2 eV in our tests of three dioxides.", "The ground state's two gaps alone don't show whether spin–orbit coupling has inverted the bands.", "With spin–orbit coupling a gap in r²SCAN+rVV10 is usually too narrow, unless the bands are inverted, so it needn't be nearer the real one than the gap without.", "r²SCAN+rVV10 can choose the wrong magnetic order, or give one to a crystal that really has none."], "caution": "The crystal's structure or ground state is in some doubt; see the notes after the results.", "structure": {"cell": {"a": 9.743, "c": 7.381}, "sites": [["Am", "2b", "1/3", "2/3", 0], ["Am", "6c", 0.2001, 0.7999, 0.4177], ["O", "2b", "1/3", "2/3", 0.3169], ["Br", "6c", 0.1387, 0.8613, 0.028], ["Br", "6c", 0.4676, 0.5324, 0.7114]], "relaxed_in": "r²SCAN+rVV10", "starting_structure": "a guess, made by putting other elements into another crystal's structure, with its cell estimated from like compounds, by learned potentials and a fit to DFT's volumes"}, "values": {"mean_charges_e": {"Am": 1.49, "O": -1.38, "Br": -0.76}, "mean_basin_volumes_Å3": {"Am": 22.9, "O": 13.5, "Br": 32.9}}, "ground_state": {"method": "r²SCAN+rVV10", "program": "our DFT code", "energy_above_hull_meV_per_atom": 0, "magnetic_order": "ferromagnetic"}, "notes_on_the_results": {"notes": ["The remaining notes are on the crystal's structure and ground state.", "The gap depends on the magnetic order: on the k-points of the final runs in r²SCAN+rVV10, an order with opposed spins at +5.4 meV per Am has a gap about 0.3 eV wider than the given order's."]}, "run_times": {"this_property": ["Our DFT code, r²SCAN+rVV10 single point with Bader charges (22 atoms, 96 k-points, spin-polarised): 2.5 min on 16 vCPUs (Intel Xeon)."]}}